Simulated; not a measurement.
{"what": "Modifying a surface, as before an etch: O replaced by 2 F, on fluorinated monoclinic ZrO₂(001), with 7.5 bridging F per nm²", "coverage": "4 exchanges in the cell, which is 3.7 per nm², or 1 for each (1×1) cell of the unreconstructed face", "series": "The coverage changes, through 1, 2, 3, 4 and 6 in the cell.", "method": "Plane-wave PAW DFT in our DFT code, with a smooth cutoff centred on 570 eV, a Γ-centred 2×2 mesh, a dipole correction, and Gaussian smearing of 0.02 eV, extrapolated to zero. Slabs and gases were relaxed in r²SCAN+rVV10. RPBE, rev-vdW-DF2 and HSE06 are single points on the r²SCAN+rVV10 structures and lattice, and of those only rev-vdW-DF2 has dispersion. The cell keeps the untreated lattice, so a modified layer can be strained. Energies have no zero-point, thermal or spin–orbit terms, and none is a barrier. Each slab's energy had a search for lower electronic states, spin-polarised ones included (a lighter one in HSE06). Each gas is the lowest of a few shapes, in each functional's own lowest spin, which needn't be the measured ground state.", "starting_surface": "Zr₃₂F₁₆O₅₆, over 107.3 Å². The slab was cut from the bulk crystal, with 4 trilayers, of which the lowest is held. Water was split on it, at places that were sought with the learned potential PET-MAD and ranked in r²SCAN+rVV10, and each OH was then replaced by F. Its back has the same ending, which is held too.", "search": "Basin hopping with short anneals, on the learned potentials PET-MAD-XS and PET-MAD-S (1.6), which have no spin, tried 13,649 structures, with the added atoms on the surface, in its bonds and beneath it. The surface's own atoms could move, but none was added or lost beyond the exchange, which fixes only the net composition. A structure didn't count if a molecule had come off, if two like added atoms had bonded, if one lay among the held atoms, or if it stood over 6 Å above the starting top. DFT calculated 16 of them and relaxed 10, with PET-MAD-S choosing the optimiser's steps. The lowest in this cell needn't be the real surface's form, nor one that it can reach.", "known_errors": "This surface's values haven't been checked against measurements. On elemental metals, r²SCAN+rVV10 overbound 14 measured adatoms by a mean 12% of their bonds (0.41 eV), and RPBE erred by 5%. Against nine measured enthalpies of reactions among main-group gases, the bare electronic energies were off by a mean 2% (0.16 eV) in r²SCAN+rVV10, 8% in RPBE, 5% in rev-vdW-DF2 and 2% in HSE06. Against four of tungsten's fluorides, which also lack spin–orbit coupling, r²SCAN+rVV10 overbound by a mean 7% (0.9 eV). Removal energies haven't been checked against measurements, and aren't etch rates. They can jump by several eV between coverages, with how well the hole heals. Of about 1,600 whose remaining atoms another calculation also reached, a fifth were over 10% lower with the rest in its lowest known form. RPBE's removal energies can be far below the others'. In one test each on Si, TiN and HfO₂, relaxing the slabs in RPBE at its own volume raised them by 1, 5 and 19% (up to 0.65 eV), which closed under a fifth of that difference. A second search, twice as hard and from another seed, ended over 0.05 eV a cell above or below the first in 3 of 78 plain overlayers, and in 33 of 76 rebuilt layers. Those 33 differed by a median 3% of the mean reaction energy (0.04 eV), and four by over 10%. On the same structures and one k-point, VASP differed from our DFT code by a mean 0.7% in both 173 reaction energies (0.01 eV) and 100 removal energies (0.03 eV).", "lowest_structure_in_r²SCAN+rVV10": "The added atoms lie on the surface, and break none of its back bonds.", "reaction_energies_eV (negative is downhill)": [{"reaction": "O(surface) + 2 HF(g) → 2 F(surface) + H₂O(g)", "mean_from_the_starting_surface": {"r²SCAN+rVV10": -1.75, "RPBE": -1.18, "rev-vdW-DF2": -1.51, "HSE06": -1.49}, "methods_on_its_sign": "they agree", "mean_from_3_to_4_in_the_cell": {"r²SCAN+rVV10": -1.66, "RPBE": -1.14, "rev-vdW-DF2": -1.44, "HSE06": -1.41}}, {"reaction": "O(surface) + F₂(g) → 2 F(surface) + 1/2 O₂(g)", "mean_from_the_starting_surface": {"r²SCAN+rVV10": -4.89, "RPBE": -4.22, "rev-vdW-DF2": -4.51, "HSE06": -4.68}, "methods_on_its_sign": "they agree"}], "taking_off_an_atom": {"about": "The energy to take one atom of the surface into the gas, alone or with ligands from within 5 Å. PET-MAD-S ranked up to 12 unlike atoms that have enough within that reach, mostly with only their own and the nearest others, and DFT relaxed what the easiest of those left behind. That had no further search, so each value is an upper bound on its reaction's energy in this cell. A lone atom was taken from a modified site. Bonds and moves are net changes, since a like atom can drop into the hole. Only these products were tried.", "from_this_surface": [{"leaves_as": "ZrF₄(g)", "its_unpaired_electrons_in_r²SCAN+rVV10": 0, "energy_eV": {"r²SCAN+rVV10": 4.46, "RPBE": 1.28, "rev-vdW-DF2": 3.55, "HSE06": 3.09}, "methods_on_the_sign": "they agree", "bonds_cut": {"Zr–O": 4, "Zr–F": 7}, "its_ligands": "It had 3 of its 4 ligands, but by the net change it left 3 of those behind, and took 4 from other atoms.", "atoms_tried": 2, "largest_move_of_the_rest_Å": 1.18}]}, "the_modified_layer": {"about": "All in r²SCAN+rVV10, as means over each group. For the surface's own atoms, two numbers are the values before and after the modification. Bonds are judged by distance. A back bond joins two of the starting surface's atoms, other than H and terminal groups, and counts as broken once it's 25% longer or another atom has gone into it. ICOHP (more negative for a stronger covalent bond, and not a bond energy) and the bond order ICOBI come from our DFT code's own, still provisional projection, and compare only between bonds of the same elements. Bader's charges are left out where their basins are in doubt. Löwdin's depend on the projection, and show only trends.", "added_atoms": [{"atoms": "4 F, bonded to 1 Zr", "height_over_those_Å": 1.71, "Bader_charge_e": -0.66, "Löwdin_charge_e": -0.39, "F–Zr": {"length_Å": 1.89, "ICOHP_eV": -7.06, "ICOBI": 0.92}}, {"atoms": "4 F, bonded to 2 Zr", "height_over_those_Å": 1.0, "Bader_charge_e": -0.73, "Löwdin_charge_e": -0.42, "F–Zr": {"length_Å": 2.083, "ICOHP_eV": -4.0, "ICOBI": 0.43}}], "lowest_and_highest_added_atom_over_the_starting_top_Å": [-0.26, 0.76], "mean_distance_to_the_nearest_like_added_atom_Å": {"F": 2.59}, "the_surface's_atoms": [{"atoms": "4 Zr, bonded to 1 F of the added atoms", "rise_Å": -0.18, "Bader_charge_e": [2.72, 2.77], "change_of_Löwdin_charge_e": 0.05, "back_bonds_an_atom": {"before": 7.0, "kept": 6.0, "lost_in_the_exchange": 1.0}, "kept_back_bonds": {"to": "F, O", "length_Å": [2.184, 2.114], "ICOHP_eV": [-3.58, -4.19], "ICOBI": [0.438, 0.512]}}, {"atoms": "4 Zr, bonded to 2 F of the added atoms", "rise_Å": 0.2, "Bader_charge_e": [2.69, 2.79], "change_of_Löwdin_charge_e": 0.11, "back_bonds_an_atom": {"before": 6.0, "kept": 5.0, "lost_in_the_exchange": 1.0}, "kept_back_bonds": {"to": "F, O", "length_Å": [2.118, 2.184], "ICOHP_eV": [-4.13, -3.59], "ICOBI": [0.508, 0.432]}}], "broken_back_bonds_in_the_cell": 0}, "levels_eV": {"about": "The edges are the highest filled and lowest empty levels on the mesh, from the vacuum over the top face. The whole slab's are often states of its untreated back, so the upper half's take only levels with a third or more of their weight above about the starting slab's middle, and can jump by 1 eV or more as a level crosses that share. They are a thin slab's, which may be surface states, and aren't the bulk's ionisation energy or electron affinity.", "edges": {"r²SCAN+rVV10": {"before": {"whole_slab": [-8.14, -3.7], "upper_half": [-8.15, -3.7]}, "after": {"whole_slab": [-9.46, -5.1], "upper_half": [-9.68, -5.1]}}, "HSE06": {"before": {"whole_slab": [-8.92, -3.36], "upper_half": [-8.93, -3.36]}, "after": {"whole_slab": [-10.32, -4.84], "upper_half": [-10.54, -4.84]}}}, "rise_of_the_vacuum_level_over_the_held_atoms'_potential": {"r²SCAN+rVV10": 1.32, "RPBE": 1.27, "rev-vdW-DF2": 1.25, "HSE06": 1.4}}, "other_structures": {"others_that_r²SCAN+rVV10_relaxed_to_within_0.01_to_0.2_eV_a_cell": 1, "some_with_other_sites_or_bonds (which needn't be the next lowest)": [{"r²SCAN+rVV10_energy_above_this_one_eV_a_cell": 0.14, "added_atoms": "4 F bonded to 2 Zr; 3 F bonded to 1 Zr; 1 F bonded to 3 Zr, with at least one of those over 0.6 Å above it. Broken bonds of the surface's own: 0."}]}, "structure": {"about": "Relaxed in r²SCAN+rVV10, in Cartesian Å, and without its 64 deepest atoms.", "cell": [[10.255, 0.0, 0.0], [0.0, 10.464, 0.0], [0.0, 0.0, 30.0]], "added": ["F 4.47 0.76 13.23", "F 4.47 6.00 13.23", "F 9.62 0.77 13.23", "F 9.62 6.00 13.23", "F 7.28 6.48 12.22", "F 7.28 1.25 12.22", "F 2.15 1.25 12.21", "F 2.15 6.48 12.21"], "others": ["F 7.89 9.05 12.38", "F 7.89 3.82 12.38", "F 2.76 9.05 12.38", "F 2.76 3.81 12.38", "F 0.33 9.41 11.66", "F 0.33 4.18 11.66", "F 5.46 9.42 11.66", "F 5.46 4.19 11.66", "Zr 8.98 0.25 11.53", "Zr 8.98 5.49 11.53", "Zr 3.85 0.25 11.53", "Zr 3.85 5.49 11.53", "Zr 6.79 8.03 10.91", "Zr 6.79 2.80 10.91", "Zr 1.66 2.80 10.91", "Zr 1.66 8.03 10.91", "O 5.08 1.65 10.65", "O 5.08 6.88 10.65", "O 10.20 1.65 10.64", "O 10.20 6.88 10.64", "O 8.34 9.21 9.95", "O 8.34 3.98 9.95", "O 3.21 3.98 9.95", "O 3.21 9.21 9.95", "O 7.85 1.31 9.75", "O 7.85 6.54 9.75", "O 2.72 1.31 9.75", "O 2.72 6.54 9.75", "O 0.86 8.78 9.12", "O 0.86 3.55 9.12", "O 5.99 8.78 9.12", "O 5.99 3.55 9.12", "Zr 4.30 7.62 8.76", "Zr 4.30 2.39 8.76", "Zr 9.43 7.62 8.76", "Zr 9.43 2.39 8.76"]}, "beyond_DFT": {"method": "The RPA is exact exchange and the random-phase approximation's correlation on PBEsol's orbitals, in our DFT code, as single points without spin on the r²SCAN+rVV10 structures, and rSE adds renormalised single excitations. The slabs have one shifted k-point, or 2×2 where that needed a large correction, and 10 Å or more of vacuum, and the response a cutoff of 200 eV, with our DFT code's own corrections for the mesh and that cutoff. A 2×2 mesh moved three such energies by at most 2%, and six with large corrections by 1 to 22% (about 0.02 eV at most). 400 eV moved three on Si(100) by about 1%. These values haven't been checked against measurements.", "k_mesh": "1×1", "reaction": "O(surface) + 2 HF(g) → 2 F(surface) + H₂O(g)", "mean_from_the_starting_surface_eV": {"RPA": -1.46, "RPA+rSE": -1.81}, "doubts": ["rSE may overbind on a metal with an empty d shell: against 13 measured adsorptions on TiO₂ it did so by a mean 29% (0.23 eV), where the plain RPA erred by 8%."]}, "run_times": ["r²SCAN+rVV10 relaxation of the starting surface in our DFT code, with other functionals' single points (104 atoms): 1,384 s on 16 vCPUs (Intel Xeon).", "r²SCAN+rVV10 relaxations of a gas in our DFT code, with other functionals' single points, 5 runs (2 to 5 atoms): 143 to 1,851 s each on 8 vCPUs (AMD EPYC, Intel Xeon).", "relaxations with the treatment undone, on the learned potential PET-MAD-S (1.6): 255 s on 16 vCPUs (AMD EPYC).", "HSE06 single points in our DFT code, from r²SCAN+rVV10's states (104 atoms): 1,161 s on 32 vCPUs (AMD EPYC 9755).", "basin hopping on the learned potentials PET-MAD-XS and PET-MAD-S (1.6), 2 runs (108 atoms): 1,877 to 1,969 s each on 16 vCPUs (AMD EPYC, Intel Xeon).", "r²SCAN+rVV10 relaxations of a coverage's candidates in our DFT code, with other functionals' single points (108 atoms): 1,941 s on 16 vCPUs (AMD EPYC).", "r²SCAN+rVV10 relaxations of the surfaces that products leave behind, in our DFT code, with other functionals' single points (103 atoms): 478 s on 16 vCPUs (AMD EPYC).", "HSE06 single points in our DFT code, from r²SCAN+rVV10's states (108 atoms): 67 s on one H100.", "the RPA on PBEsol's orbitals, in our DFT code, 3 runs (3 to 108 atoms): 14 to 44 s each on one H100.", "the RPA on PBEsol's orbitals, in our DFT code (2 atoms): 10 s on one H200."]}